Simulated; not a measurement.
{"formula": "Na2U3Se8", "space_group": "C2/m", "property": "orbital make-up of the electronic states", "method": {"name": "r²SCAN+rVV10, with Löwdin's projections of the states", "program": "our DFT code", "known_error": "In our tests on 61 crystals, our DFT code and VASP agreed within 0.05 eV on a centre and 1 point on a share nine times in ten, but another choice of orbitals often changes a share by 10 to 60% of itself, and typically moves a centre by 0.1 eV, or by 0.3 for an early metal's d and 0.7 for a metal's p."}, "notes": ["Our DFT code projects the states on free atoms' orbitals, made orthogonal by Löwdin's method, and our own script averages over energy, so counts and shares are approximate.", "A shell's centre is the mean energy of the middle 80% of its filled states, over all its element's atoms, and its marks are the means around their 10% and 90% points. Its count includes its share of the bonds, so a formally empty shell has one too.", "Energies are from the valence-band top, and states are counted down to −12 eV, or −17 for U 6d and Se 4p. A shell may have gaps between its marks, so its centre is a mean and needn't be a level. Weight in a distant band can pull a mark far out, and the centre too.", "In reality the 5f states of U are much changed by spin–orbit coupling and by correlation, which are left out, so their figures are only a rough guide.", "The shares of the highest filled and the lowest empty state are means over any states that are degenerate with them. Those within 0.3 eV can differ, since a flatter band nearby can outweigh that state.", "The rest of the states lies in shells that aren't named, such as most elements' outer s, or in no orbital, as between the atoms. Most metals' empty p shells aren't projected on, so their neighbours' counts and shares take in part of that weight.", "The d shell of U is wide enough to take in part of the neighbours' states, so its weight in the filled states can be too high.", "These states are calculated without spin–orbit coupling, which would split Se 4p, and could mix or swap the make-up of the band edges.", "The remaining notes are on the crystal's structure and ground state.", "A partly filled 5f shell has several states in r²SCAN, and a calculation can end in one that is up to 0.1 eV per atom above the lowest, with another gap and another ranking of the magnetic orders.", "The ground state's moments on uranium are the spins alone, without the orbital moments that spin–orbit coupling brings. The real moments on uranium, and their order, may be quite different, or they may vanish.", "r²SCAN puts the filled 5f levels of uranium too high and the empty ones too low, so the real gap may be much wider than r²SCAN's.", "r²SCAN+rVV10 can choose the wrong magnetic order, or give one to a crystal that really has none."], "caution": "The crystal's structure or ground state is in some doubt; see the notes after the results.", "values": {"filled_shells": {"U 6d": {"electrons_per_atom": 2.5, "centre_eV": null, "lower_mark_eV": null, "upper_mark_eV": -1.8}, "U 5f": {"electrons_per_atom": 2.8, "centre_eV": -1.17, "lower_mark_eV": -2.3, "upper_mark_eV": -0.4}, "Se 4p": {"electrons_per_atom": 4.4, "centre_eV": -2.31, "lower_mark_eV": -3.6, "upper_mark_eV": -1.2}}, "shares_within_0.3_eV_of_the_valence_band_top_percent": {"U 5f": 90, "Se 4p": 5, "U 6d": 3, "the rest": 2}, "shares_within_0.3_eV_of_the_conduction_band_bottom_percent": {"U 5f": 73, "Se 4p": 13, "U 6d": 11, "the rest": 3}, "shares_of_the_highest_filled_state_percent": {"U 5f": 79, "Se 4p": 9, "U 6d": 9, "the rest": 3}, "shares_of_the_lowest_empty_state_percent": {"U 5f": 76, "Se 4p": 11, "U 6d": 10, "the rest": 3}, "other_spins_edge_below_the_valence_band_top_eV": 0.8, "other_spins_edge_above_the_conduction_band_bottom_eV": 0.34, "top_and_bottom_have_opposite_spins": false}, "structure": {"cell": {"a": 14.121, "b": 8.316, "c": 7.11, "beta": 107.31}, "sites": [["Na", "4i", 0.2713, 0, 0.8564], ["U", "2a", 0, 0, 0], ["U", "4h", 0, 0.2585, 0.5], ["Se", "4i", 0.1107, 0, 0.397], ["Se", "4i", 0.3832, 0, 0.5644], ["Se", "8j", 0.1108, 0.2326, 0.8935]], "relaxed_in": "r²SCAN+rVV10", "starting_structure": "a calculated one from the Alexandria database"}, "ground_state": {"method": "r²SCAN+rVV10", "program": "our DFT code", "energy_above_hull_meV_per_atom": 86, "magnetic_order": "ferrimagnetic", "kind_of_order_is_decided_in_this_method": false}, "notes_on_the_results": {"notes": ["Part of U 6d lies far down, among the s bands, which pull its lower mark down to −12.4 eV, and can pull its centre too, which comes out at −4.12 eV, so neither is given as a value.", "The remaining notes are on the crystal's structure and ground state.", "The magnetic order is undecided, since the lowest states are too close to rank with confidence."]}, "run_times": {"this_property": ["Our DFT code, r²SCAN+rVV10 single point with density of states (13 atoms, 150 k-points, 8×8×8 k-mesh for the density of states, spin-polarised): 3.2 min on 16 vCPUs (Intel Xeon)."]}}